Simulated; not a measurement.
{"material": "amorphous Al₀.₇Si₀.₃O₁.₆₅ on Si", "family": "amorphous insulators on silicon, germanium and other cubic channels", "design": {"channel": "Si", "host": "Al", "guest": "Si", "share": 0.3, "nitrogen": 0}, "what": "one cell of amorphous Al₀.₇Si₀.₃O₁.₆₅", "formula": "Al32O76Si14", "method": "Quenched from the melt with the learned potential PET-MAD, which also gave the vibrations, and relaxed with its cell in r²SCAN (our DFT code). The gap with vibrations is from one snapshot, so its difference from the gap at rest is noisy. A gap is at Γ. It passes over one filled level for every 20 anions, and up to as many empty ones that are spread over fewer than ten atoms. Our DFT code is version 0.2.0, and VASP is version 6.6.1, in our patched build r10. PET-MAD gives forces in two ways, as the gradient of its energy and by a quicker direct prediction, which needn't agree with it. This cell was quenched with the gradient, and the glasses in the method's own check against measurements with the direct forces. The optical permittivity is from r²SCAN in VASP.", "check_against_measurements": {"summary": "This method failed its check, against internal photoemission from one group on 12 channels and photoemission from seven groups on silicon. Between channels, a change in the insulator's conduction edge over the channel's valence edge was 0.68 eV off (root mean square), where 0.5 was allowed and predicting no change gives 0.70. A change of insulator was 0.69 eV off for electrons, against 0.64, and 0.87 for holes, against 0.92. Without silica, both were about twice as far off as predicting no change. Against internal photoemission, the conduction edges of insulators other than silica lay 0.5 eV too low on silicon, on average, and 0.5 eV too high on germanium. Barriers for holes were 0.7 eV too high on average, and Al₂O₃'s and HfO₂'s on silicon 0.9 to 2.3 eV too high. Nine of the alloy channels weren't compared, SiGe among them. The channel's gap, which the barrier for electrons subtracts, is unchecked, as are the density, the permittivity and the bonds.", "properties": {}}, "caveats": ["By our own rule, a cell is partly crystallised if its cations' strongest Bragg peak is over half a perfect crystal's. Glassy ones have 0.15 to 0.4 of it, and some lie between.", "The hybrid's gaps of these glasses can miss those of real films by about 2 eV either way. Silica's is 9.9 eV against a measured 8.9 (Afanas'ev and Stesmans, 2000)."], "quench_ps": 13.8, "partly_crystallised": false, "density_g_cm3": 2.526, "optical_permittivity_zz": 2.371, "gap_ev": {"r2scan": 4.89, "hse06": 5.997, "dielectric_dependent_pbe0": 8.481, "dielectric_dependent_pbe0_with_vibrations": 8.183}, "cations": {"Al": {"anions_around": 4.25, "median_bond_angstrom": 1.785}, "Si": {"anions_around": 4.0, "median_bond_angstrom": 1.615}}, "largest_force_left_ev_angstrom": 0.055, "structure_from_learned_potential": {"lattice_angstrom": [[11.782, 0.0, 0.0], [0.0, 11.782, 0.0], [0.0, 0.0, 11.782]], "sites_fractional": [["O", 0.3286, 0.1953, 0.8301], ["O", 0.9605, 0.0499, 0.6922], ["O", 0.2597, 0.7686, 0.1553], ["Si", 0.6131, 0.2814, 0.4014], ["Si", 0.0105, 0.5746, 0.9988], ["Al", 0.0354, 0.4042, 0.3216], ["Al", 0.5119, 0.898, 0.9487], ["O", 0.3719, 0.431, 0.3488], ["O", 0.1419, 0.9459, 0.5674], ["O", 0.6591, 0.8733, 0.9326], ["Al", 0.6443, 0.106, 0.7218], ["Al", 0.3382, 0.4905, 0.6892], ["Si", 0.5422, 0.891, 0.6167], ["Si", 0.7712, 0.5332, 0.787], ["O", 0.4557, 0.4172, 0.6261], ["O", 0.4907, 0.6214, 0.4774], ["Al", 0.9066, 0.7231, 0.7997], ["O", 0.6545, 0.4874, 0.7383], ["Al", 0.7237, 0.2026, 0.9623], ["O", 0.9364, 0.0421, 0.4442], ["O", 0.9349, 0.5043, 0.2987], ["Al", 0.5029, 0.4306, 0.2637], ["Al", 0.8714, 0.3152, 0.4871], ["O", 0.1613, 0.8778, 0.3298], ["Al", 0.2499, 0.7596, 0.2993], ["Al", 0.1438, 0.9586, 0.9881], ["Al", 0.171, 0.5841, 0.4857], ["Si", 0.3139, 0.3287, 0.8608], ["O", 0.9962, 0.8246, 0.4727], ["O", 0.3059, 0.5452, 0.5508], ["O", 0.8626, 0.8695, 0.838], ["O", 0.8701, 0.2269, 0.9734], ["Al", 0.5228, 0.4236, 0.9828], ["O", 0.7801, 0.869, 0.4554], ["O", 0.0114, 0.2678, 0.7901], ["O", 0.5683, 0.4129, 0.4199], ["O", 0.3064, 0.03, 0.2052], ["Al", 0.9708, 0.1398, 0.3321], ["O", 0.3267, 0.6595, 0.9738], ["O", 0.8982, 0.1243, 0.2063], ["O", 0.9067, 0.6049, 0.0825], ["O", 0.0293, 0.433, 0.9868], ["Al", 0.5589, 0.2441, 0.1182], ["Al", 0.4763, 0.0736, 0.522], ["Al", 0.2372, 0.4726, 0.3082], ["Al", 0.3696, 0.7142, 0.5252], ["O", 0.3299, 0.0705, 0.5385], ["Si", 0.5079, 0.6801, 0.3472], ["O", 0.7529, 0.664, 0.8434], ["O", 0.8444, 0.0067, 0.0435], ["O", 0.261, 0.3529, 0.983], ["O", 0.4611, 0.0078, 0.865], ["O", 0.5874, 0.2877, 0.2634], ["O", 0.4495, 0.3765, 0.8557], ["Al", 0.9684, 0.1124, 0.0624], ["O", 0.8457, 0.6581, 0.4863], ["Al", 0.5542, 0.3759, 0.7317], ["Al", 0.4454, 0.4736, 0.4856], ["Si", 0.0176, 0.1831, 0.6871], ["O", 0.7431, 0.2688, 0.4379], ["O", 0.8662, 0.6004, 0.6964], ["O", 0.1674, 0.8176, 0.9597], ["O", 0.0473, 0.6203, 0.5687], ["O", 0.5324, 0.1899, 0.4597], ["O", 0.6097, 0.7652, 0.3338], ["Al", 0.6447, 0.7672, 0.824], ["O", 0.921, 0.2169, 0.5895], ["O", 0.8401, 0.4397, 0.8552], ["O", 0.7137, 0.0869, 0.8594], ["O", 0.08, 0.9972, 0.1157], ["O", 0.0171, 0.8056, 0.7162], ["O", 0.1067, 0.0799, 0.3394], ["Si", 0.9155, 0.5746, 0.5672], ["O", 0.6386, 0.8284, 0.6899], ["O", 0.4974, 0.7643, 0.8722], ["O", 0.2184, 0.7319, 0.5311], ["Al", 0.7765, 0.9621, 0.921], ["Al", 0.0912, 0.7862, 0.5868], ["O", 0.1468, 0.4009, 0.2098], ["O", 0.8882, 0.7497, 0.2896], ["Al", 0.9062, 0.622, 0.2249], ["O", 0.6762, 0.1472, 0.0948], ["O", 0.6107, 0.2455, 0.7256], ["O", 0.1387, 0.4458, 0.4236], ["O", 0.9913, 0.6385, 0.8818], ["O", 0.1431, 0.1586, 0.6361], ["Al", 0.8646, 0.0696, 0.5705], ["Al", 0.6585, 0.8979, 0.3751], ["O", 0.2519, 0.3967, 0.7598], ["Si", 0.3381, 0.0616, 0.85], ["Al", 0.0707, 0.9565, 0.4304], ["Al", 0.7672, 0.0566, 0.1695], ["Al", 0.1696, 0.997, 0.2338], ["O", 0.7331, 0.0575, 0.6176], ["O", 0.5542, 0.9408, 0.4815], ["O", 0.5287, 0.5651, 0.948], ["Si", 0.382, 0.0385, 0.0949], ["Al", 0.9397, 0.3375, 0.9007], ["O", 0.0451, 0.0152, 0.8966], ["O", 0.3888, 0.6032, 0.7666], ["Al", 0.138, 0.3459, 0.0645], ["O", 0.6919, 0.9923, 0.2721], ["O", 0.8988, 0.4451, 0.5426], ["O", 0.385, 0.7542, 0.3684], ["O", 0.4579, 0.926, 0.0792], ["O", 0.5121, 0.5802, 0.2561], ["Al", 0.9882, 0.938, 0.7874], ["Si", 0.4312, 0.6412, 0.8898], ["O", 0.2814, 0.0319, 0.9792], ["O", 0.6272, 0.3157, 0.9845], ["O", 0.4287, 0.8163, 0.6123], ["Si", 0.2201, 0.718, 0.0363], ["O", 0.5224, 0.0251, 0.6624], ["O", 0.9679, 0.2827, 0.3733], ["Si", 0.8723, 0.7776, 0.423], ["Si", 0.2256, 0.0467, 0.6211], ["O", 0.2622, 0.0037, 0.7489], ["O", 0.4801, 0.3883, 0.1202], ["O", 0.4448, 0.1567, 0.0825], ["O", 0.0721, 0.2184, 0.0656], ["O", 0.2061, 0.6195, 0.3356], ["O", 0.1283, 0.6156, 0.0586]]}, "structure_after_r2scan": {"lattice_angstrom": [[11.79, 0.099, -0.102], [0.099, 11.65, -0.092], [-0.102, -0.092, 11.836]], "sites_fractional": [["O", 0.3268, 0.1963, 0.8295], ["O", 0.9598, 0.0479, 0.688], ["O", 0.2658, 0.7637, 0.1556], ["Si", 0.613, 0.2775, 0.401], ["Si", 0.013, 0.5761, 0.9981], ["Al", 0.0342, 0.4053, 0.3195], ["Al", 0.5134, 0.8985, 0.9507], ["O", 0.3735, 0.4295, 0.3488], ["O", 0.1436, 0.9467, 0.5655], ["O", 0.6603, 0.872, 0.9343], ["Al", 0.6475, 0.1069, 0.7227], ["Al", 0.3374, 0.4892, 0.6873], ["Si", 0.5415, 0.8927, 0.618], ["Si", 0.7713, 0.5334, 0.7838], ["O", 0.455, 0.4126, 0.6262], ["O", 0.4921, 0.6206, 0.4821], ["Al", 0.9086, 0.7216, 0.7974], ["O", 0.6533, 0.4907, 0.7335], ["Al", 0.7223, 0.2006, 0.9636], ["O", 0.9377, 0.0435, 0.4407], ["O", 0.9359, 0.5098, 0.2953], ["Al", 0.5027, 0.4299, 0.2653], ["Al", 0.8706, 0.314, 0.4836], ["O", 0.1626, 0.8761, 0.3277], ["Al", 0.2518, 0.7563, 0.2981], ["Al", 0.1439, 0.9591, 0.9869], ["Al", 0.1708, 0.5836, 0.4847], ["Si", 0.3117, 0.3317, 0.8602], ["O", 0.9977, 0.8255, 0.471], ["O", 0.3074, 0.5432, 0.5489], ["O", 0.8631, 0.8685, 0.8356], ["O", 0.8679, 0.226, 0.976], ["Al", 0.5214, 0.4242, 0.985], ["O", 0.7815, 0.8781, 0.461], ["O", 0.0075, 0.2648, 0.7924], ["O", 0.5706, 0.4112, 0.4226], ["O", 0.305, 0.0314, 0.2038], ["Al", 0.9712, 0.1403, 0.331], ["O", 0.3306, 0.6542, 0.9723], ["O", 0.8976, 0.125, 0.2053], ["O", 0.9115, 0.6138, 0.0811], ["O", 0.0261, 0.4322, 0.9885], ["Al", 0.558, 0.2433, 0.1177], ["Al", 0.4745, 0.077, 0.5256], ["Al", 0.2368, 0.4687, 0.3083], ["Al", 0.369, 0.714, 0.5278], ["O", 0.3289, 0.0747, 0.543], ["Si", 0.5097, 0.6803, 0.354], ["O", 0.7547, 0.6644, 0.8426], ["O", 0.8456, 0.0026, 0.0452], ["O", 0.258, 0.3548, 0.9816], ["O", 0.4606, 0.0079, 0.8669], ["O", 0.5853, 0.2845, 0.2638], ["O", 0.4472, 0.3782, 0.8567], ["Al", 0.9672, 0.1113, 0.0625], ["O", 0.8438, 0.6639, 0.4873], ["Al", 0.5541, 0.3786, 0.7343], ["Al", 0.4466, 0.4715, 0.4872], ["Si", 0.0145, 0.1824, 0.6863], ["O", 0.7443, 0.2607, 0.434], ["O", 0.8663, 0.5994, 0.6945], ["O", 0.1729, 0.8168, 0.9597], ["O", 0.0465, 0.619, 0.5662], ["O", 0.531, 0.1894, 0.4592], ["O", 0.61, 0.7666, 0.3426], ["Al", 0.6443, 0.7666, 0.8236], ["O", 0.9194, 0.2172, 0.5874], ["O", 0.8382, 0.438, 0.8528], ["O", 0.7149, 0.0839, 0.86], ["O", 0.0803, 0.9946, 0.1148], ["O", 0.0177, 0.8047, 0.7148], ["O", 0.1077, 0.0804, 0.3387], ["Si", 0.9144, 0.5764, 0.5651], ["O", 0.6388, 0.8282, 0.6908], ["O", 0.498, 0.7646, 0.8715], ["O", 0.2179, 0.7306, 0.5335], ["Al", 0.7775, 0.9587, 0.9221], ["Al", 0.0912, 0.7872, 0.587], ["O", 0.1454, 0.398, 0.2092], ["O", 0.8817, 0.7557, 0.2904], ["Al", 0.9048, 0.628, 0.2226], ["O", 0.6752, 0.1434, 0.0936], ["O", 0.6142, 0.2479, 0.7333], ["O", 0.1393, 0.4442, 0.4215], ["O", 0.9941, 0.6368, 0.8802], ["O", 0.1409, 0.1606, 0.638], ["Al", 0.8622, 0.0673, 0.5651], ["Al", 0.658, 0.9026, 0.3789], ["O", 0.2501, 0.4001, 0.7585], ["Si", 0.3367, 0.0618, 0.8509], ["Al", 0.0728, 0.9564, 0.4282], ["Al", 0.768, 0.0535, 0.17], ["Al", 0.1704, 0.9958, 0.2333], ["O", 0.7332, 0.0607, 0.6167], ["O", 0.5525, 0.9431, 0.4841], ["O", 0.5337, 0.5648, 0.9464], ["Si", 0.3799, 0.0396, 0.0948], ["Al", 0.9369, 0.3352, 0.903], ["O", 0.042, 0.0152, 0.897], ["O", 0.391, 0.603, 0.764], ["Al", 0.1371, 0.3443, 0.0635], ["O", 0.6941, 0.9917, 0.2733], ["O", 0.8937, 0.4469, 0.5366], ["O", 0.3849, 0.7535, 0.3722], ["O", 0.4576, 0.9255, 0.0796], ["O", 0.5163, 0.5797, 0.2614], ["Al", 0.9859, 0.9383, 0.7857], ["Si", 0.434, 0.6409, 0.8879], ["O", 0.28, 0.0338, 0.9784], ["O", 0.6255, 0.3146, 0.9874], ["O", 0.428, 0.8195, 0.6129], ["Si", 0.2248, 0.715, 0.0354], ["O", 0.5232, 0.0289, 0.6652], ["O", 0.9667, 0.285, 0.3712], ["Si", 0.8713, 0.7826, 0.4243], ["Si", 0.2252, 0.0478, 0.6224], ["O", 0.2613, 0.0023, 0.7494], ["O", 0.4799, 0.3906, 0.1208], ["O", 0.442, 0.1583, 0.0838], ["O", 0.0716, 0.2162, 0.0633], ["O", 0.2061, 0.6179, 0.3357], ["O", 0.1335, 0.6132, 0.0557]]}, "run_times": ["r²SCAN and HSE06 on the channel's crystal in our DFT code (8 atoms): 26 s on 16 vCPUs (Intel Xeon).", "melt and quench of the insulator on the channel with PET-MAD, 10 runs (239 atoms): 559 to 1,452 s each on 16 vCPUs (AMD EPYC, Intel Xeon).", "r²SCAN relaxation of the stack in our DFT code, 10 runs (239 atoms): 75 to 259 s each on 16 vCPUs (AMD EPYC, Intel Xeon).", "melt, quench and vibrations of the glass with PET-MAD, on its energy's gradient, 6 runs (122 atoms): 3,114 to 6,176 s each on 4 vCPUs (AMD EPYC, Intel Xeon).", "r²SCAN relaxation of the glass in our DFT code, 6 runs (122 atoms): 150 to 490 s each on 16 vCPUs (AMD EPYC, Intel Xeon).", "levels of the glass in our DFT code, once with HSE06 and twice with dielectric-dependent PBE0, 6 runs (122 atoms): 171 to 415 s each on 16 vCPUs (AMD EPYC, Intel Xeon)."]}